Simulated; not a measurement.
{"formula": "RbKCeCl6", "space_group": "P-31c", "property": "effective masses", "method": {"name": "r²SCAN+rVV10 without spin–orbit coupling or phonons, as the bare bands' conductivity masses, averaged over each edge's carriers at 300 K", "program": "The DFT code and BoltzTraP2 26.3.1", "known_error": "Our tests don't cover masses that fail their checks, or that are from a gap under 0.1 eV."}, "notes": ["Values are capped at 50 mₑ. A heavier mass is only rough, and the interpolation's noise can make it far too light.", "The remaining notes are on the crystal's structure and ground state.", "The gap of a halide in r²SCAN+rVV10 is typically 25 to 35% too narrow, by our tests."], "caution": "Some of these results are doubtful; see the notes after them.", "values": {"electron_mass_mₑ": null, "hole_mass_mₑ": null}, "structure": {"cell": {"a": 7.702, "c": 12.206}, "sites": [["Rb", "2b", 0, 0, 0], ["K", "2c", "1/3", "2/3", 0.25], ["Ce", "2d", "2/3", "1/3", 0.25], ["Cl", "12i", 0.0469, 0.3905, 0.6282]], "relaxed_in": "r²SCAN+rVV10", "starting_structure": "a calculated one from the Alexandria database"}, "ground_state": {"method": "r²SCAN+rVV10", "program": "dft", "energy_above_hull_meV_per_atom": 40, "magnetic_order": "none"}, "notes_on_the_results": {"notes": ["Carrier masses, by BoltzTraP2 on the DFT code's bands in r²SCAN+rVV10 without spin–orbit coupling, whose gap is 1.90 eV. They are averaged over the carriers in all of a band edge's valleys at 300 K, with one relaxation time. Below, k is in the reciprocal axes of the conventional cell. The figures in these notes are only a guide, and aren't given as values.", "Electrons, whose edge lies at M: over 100000 mₑ in the ab plane and 71000 along c, with a harmonic mean of over 100000. Their band comes within 0.02 eV of that edge at a point near k = (0.67, −0.33, 0.34), where the gap counts as direct. Their density-of-states mass, with all bands and valleys, is 39.6 mₑ. Two bands meet at the edge, to within 5 meV.", "Holes, whose edge lies at a point near k = (0.67, −0.33, 0.34): 15.6 mₑ in the ab plane and 4.13 along c, with a harmonic mean of 8.10. Their density-of-states mass, with all bands and valleys, is 11.2 mₑ. At the edge's own wavevector, the next band lies 0.07 eV lower. Among the states within 0.1 eV of the edge, that vertical distance falls to zero.", "The interpolation failed our checks on a uniform k-mesh of 81 points, so these masses are from one of 648, with any finer points near the band edges.", "These masses aren't settled, since they fail our usual checks: the electrons' interpolated slopes are too far from the calculated ones."]}, "run_times": {"this_property": ["r²SCAN+rVV10 single point with band energies, 30 runs (18 atoms, 18 k-points): from 8 s (bands at 16 k-points) to 74 s (bands at 811 k-points) on 16 vCPUs (AMD EPYC), summing to 21 min.", "r²SCAN+rVV10 single point with band energies, 3 runs (18 atoms, 18 k-points, bands at 2 k-points): 11 to 13 s each on 4 vCPUs (AMD EPYC), summing to 35 s.", "BoltzTraP2, band interpolation and Boltzmann transport, 2 runs (18 atoms, 25 bands): 14 s (313 irreducible k-points) and 64 s (932 irreducible k-points) on 4 vCPUs (AMD EPYC).", "BoltzTraP2, band interpolation and Boltzmann transport (18 atoms, 25 bands, 3,720 irreducible k-points): 4.4 min on 32 vCPUs (AMD EPYC).", "Together these used 8.2 vCPU-hours."]}}